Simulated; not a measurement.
{"formula": "Ti10ZnSb5", "space_group": "I422", "property": "orbital make-up of the electronic states", "method": {"name": "r²SCAN, with Löwdin's projections of the states", "program": "our DFT code", "known_error": "In our tests on 61 crystals, our DFT code and VASP agreed within 0.05 eV on a centre and 1 point on a share nine times in ten, but another choice of orbitals often changes a share by 10 to 60% of itself, and typically moves a centre by 0.1 eV, or by 0.3 for an early metal's d and 0.7 for a metal's p."}, "notes": ["Our DFT code projects the states on free atoms' orbitals, made orthogonal by Löwdin's method, and our own script averages over energy, so counts and shares are approximate.", "A shell's centre is the mean energy of the middle 80% of its filled states, over all its element's atoms, and its marks are the means around their 10% and 90% points. Its count includes its share of the bonds, so a formally empty shell has one too.", "In our tests against measurement (in arXiv:1505.05245 and arXiv:2007.11150), r²SCAN put the d states of Zn and Cd 1.6 to 3.2 eV too high.", "Energies are from the Fermi level, and states are counted down to −17 eV. A shell may have gaps between its marks, so its centre is a mean and needn't be a level. Weight in a distant band can pull a mark far out, and the centre too.", "Densities of states are of both spins, and are converged to about 5%, except beside narrow peaks and in dips. Those at the Fermi level are averaged over about 0.1 eV, so beside a steep edge they take in its tail.", "The rest of the states lies in shells that aren't named, such as most elements' outer s, or in no orbital, as between the atoms. Most metals' empty p shells aren't projected on, so their neighbours' counts and shares take in part of that weight.", "These states are calculated without spin–orbit coupling, which would split Sb 5p."], "structure": {"cell": {"a": 10.473, "c": 5.26}, "sites": [["Ti", "4c", 0, 0.5, 0], ["Ti", "16k", 0.076, 0.2223, 0.2425], ["Zn", "2a", 0, 0, 0], ["Sb", "2b", 0, 0, 0.5], ["Sb", "8j", 0.1635, 0.6635, 0.25]], "relaxed_in": "r²SCAN", "starting_structure": "a guess, made by putting other elements into another crystal's structure, and relaxing or resizing it with learned potentials"}, "values": {"filled_shells": {"Ti 3d": {"electrons_per_atom": 3.1, "centre_eV": -1.47, "lower_mark_eV": -4.5, "upper_mark_eV": -0.3}, "Zn 3d": {"electrons_per_atom": 9.9, "centre_eV": -7.5, "lower_mark_eV": -7.7, "upper_mark_eV": -7.3}, "Sb 5s": {"electrons_per_atom": 1.5, "centre_eV": -10.59, "lower_mark_eV": -11.5, "upper_mark_eV": -7.9}, "Sb 5p": {"electrons_per_atom": 3.8, "centre_eV": -3.95, "lower_mark_eV": -5.8, "upper_mark_eV": -2.3}}, "states_at_the_fermi_level_per_eV_per_atom": 0.82, "mean_states_per_eV_per_atom_in_ranges_from_the_fermi_level": {"−1.5 to 0 eV": 0.97, "−0.3 to 0 eV": 0.64, "0 to 0.3 eV": 1.02, "0 to 1.5 eV": 0.96}, "shares_at_the_fermi_level_percent": {"Ti 3d": 91, "Sb 5p": 2, "the rest": 7}, "states_at_the_fermi_level_per_eV_per_atom_of_its_element": {"Ti 3d": 1.18, "Zn 3d": 0.022, "Sb 5s": 0.009, "Sb 5p": 0.063}}, "ground_state": {"method": "r²SCAN", "program": "our DFT code", "energy_above_hull_meV_per_atom": 0, "magnetic_order": "none"}, "notes_on_the_results": {"notes": ["Within 1.5 eV of the Fermi level the density of states, per eV and atom and averaged over about 0.1 eV, is highest (1.68) at −0.80 eV. It stays above half of that from −1.23 to −0.38 eV. Within 1.5 eV of the Fermi level it is lowest (0.54) at +0.55 eV."]}, "run_times": {"this_property": ["Our DFT code, r²SCAN single point with density of states (16 atoms, 8×8×8 k-mesh, 14×14×14 k-mesh for the density of states): 2.3 min on 16 vCPUs (AMD EPYC)."]}}